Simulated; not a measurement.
{"formula": "BaHf2O5", "space_group": "C2/m", "property": "point defect", "of": {"defect": "Hf on Ba's site", "site": ["Ba", "4i", 0.1484, 0, 0.4995]}, "method": {"name": "DD-RSH-CAM supercell at one k-point, with the atoms held where r²SCAN left them after a search in PBEsol, and corrected for its size", "program": "VASP 6.6.1, with our DFT code for the band gap and the permittivities, and pydefect 0.10.1 for the correction"}, "notes": ["Charges from +2 to 0 were calculated, in a supercell of 72 atoms whose images lie 9.8 Å apart. There, at one mean-value k-point, away from Γ, VASP relaxed eleven defect structures with PBEsol, and then, with r²SCAN, the best at each charge that the defect held. A relaxation stops, often at its first step in the second functional, once it is predicted to gain under 4 meV more in the first or 8 meV in the second, and that gain is counted. One that runs out of steps may have up to 50 meV left. The size correction (after Kumagai and Oba) uses a static permittivity of 19 to 35 by axis. Of two sites it is on the one that is lowest at a charge of +2, by 1.58 eV in PBEsol. Its other charges were started only there, and on another site its levels may differ.", "Where Hf has a partly filled d or f shell, its levels are less sure, since its structures and spins come from semilocal functionals, and a hybrid too can misplace such a shell.", "Only the nearest neighbours are listed, so longer bonds may be left out.", "The remaining notes are on the crystal's structure and ground state.", "The gap in r²SCAN is typically 20 to 30% too narrow, by our tests."], "caution": "Some of these results are doubtful; see the notes after them.", "values": {"host_band_gap_eV": 6.5, "stable_charges": [2, 1, 0], "further_charges_may_be_stable": true, "transition_levels": [{"charges": "+2/+1", "above_valence_band_eV": 5.11, "below_conduction_band_eV": 1.39}, {"charges": "+1/0", "above_valence_band_eV": null, "below_conduction_band_eV": null}]}, "structure": {"cell": {"a": 18.239, "b": 4.098, "c": 9.808, "beta": 102.3}, "sites": [["Ba", "2a", 0, 0, 0], ["Ba", "4i", 0.1484, 0, 0.4995], ["Hf", "4i", 0.2919, 0, 0.1292], ["Hf", "4i", 0.3421, 0, 0.8177], ["Hf", "4i", 0.462, 0, 0.2918], ["O", "2d", 0, 0.5, 0.5], ["O", "4i", 0.0379, 0, 0.7226], ["O", "4i", 0.1765, 0, 0.1612], ["O", "4i", 0.2371, 0, 0.8993], ["O", "4i", 0.297, 0, 0.6213], ["O", "4i", 0.3501, 0, 0.3193], ["O", "4i", 0.3872, 0, 0.0605], ["O", "4i", 0.4489, 0, 0.8077]], "relaxed_in": "r²SCAN", "starting_structure": "a guess, made by putting other elements into another crystal's structure, and relaxing or resizing it with learned potentials"}, "ground_state": {"method": "r²SCAN", "program": "our DFT code", "energy_above_hull_meV_per_atom": 93, "magnetic_order": "none"}, "notes_on_the_results": {"notes": ["VASP then ran DD-RSH-CAM on three of the defect's structures and on the perfect cell, with the atoms held. Those are the states that were stable in r²SCAN or might become so, with any other spin that lay lowest in PBEsol but that neither of the two could hold, and the hybrid hasn't tested any other charge. The valence-band top is the perfect cell's highest level, moved by r²SCAN's step from its k-point to the true top, and the gap of 6.5 eV is DD-RSH-CAM's by our DFT code. These values leave out spin–orbit coupling, which hardly changes the ground state's gap. DD-RSH-CAM's share of exact exchange falls from 100% at short range to 25% at long range, which is the inverse of the crystal's electronic permittivity, and is half way between at 0.3 Å. Where a band edge is made of d levels whose shell isn't full, DD-RSH-CAM's gap can be far too wide: by 1 to 3 eV in the monoxides from MnO to NiO (Liu et al., 2020, J. Phys.: Condens. Matter 32, 015502). In our tests it is 0.7 eV too wide in TiO₂, whose shell is empty, and in LiCoO₂, whose cobalt has no moment, it is 6.5 eV where HSE06 gives 4.2.", "As the Fermi level rises through the gap, the defect's charge goes from +2 to +1, then 0. (+2/+1) lies 5.11 eV above the valence-band top and 1.39 eV below the conduction-band bottom. (+1/0) isn't settled: at a charge of 0, a further electron may well be held like the one before it, but this method can't show by how much. It isn't known whether the defect can turn negative.", "Counting from the valence-band top, the study from r²SCAN's energies, in HSE06's gap of 5.1 eV, has (+2/+1) at 4.27 eV; (+1/0) not settled. That puts (+2/+1) 0.84 eV below HSE06's conduction-band bottom. That study's energy at a charge of +1 isn't plain r²SCAN's, whose self-interaction tends to spread a carrier. The trapped electron's energy is taken from its orbital, as calculated in the same structure without that carrier.", "At a charge of +2, it has 5 O at 1.92 to 2.30 Å, where Ba had 5 O at 2.66 to 2.72 Å, and lies 0.7 Å off the site. At a charge of +1, with one unpaired electron and 82% of the atoms' spin on one Hf, it has 3 O at 1.95 to 1.98 Å, where Ba had 5 O at 2.66 to 2.72 Å (of which 2 O are now 3.31 Å away), and lies 1.2 Å off the site.", "At a charge of +2, DD-RSH-CAM leaves a force of 0.8 eV/Å, net of any in the perfect cell, on an atom, so that state might gain up to some tenths of an eV by relaxing. With self-interaction taken out, the study in r²SCAN traps an electron 0.84 eV from the conduction-band bottom, at a charge of +1. Methods can differ by half an eV or more on such a carrier, even on one structure."], "on_the_method": {"known_error": "This sort of defect wasn't checked systematically, but donors' levels deeper than 0.1 eV were 0.4 eV from measured ones on average, and anion vacancies' 0.2 eV."}}, "run_times": {"this_property": ["Our DFT code, r²SCAN DFPT permittivity and Born charges with their ground state (24 atoms, 24 k-points, further k-points of its own for the field's response): 41 s on 16 vCPUs (AMD EPYC).", "Our DFT code, RPA@r²SCAN dielectric matrix at one q-point with its ground state (24 atoms, 3 k-points, 1,494 empty bands, 150 eV screening cutoff): 66 s on 16 vCPUs (AMD EPYC).", "Our DFT code, DD-RSH-CAM single point (24 atoms, 25 k-points): 3.0 min on 16 vCPUs (AMD EPYC).", "Our DFT code, DD-RSH-CAM's screened stand-in single point with band energies (24 atoms, 25 k-points, bands at 2 k-points): 4.5 min on 16 vCPUs (AMD EPYC).", "Our DFT code, r²SCAN single point (24 atoms, 24 k-points): 13 s on 4 vCPUs (AMD EPYC).", "Our DFT code, HSE06 single point with band energies (24 atoms, 25 k-points, bands at 2 k-points): 3.7 min on 16 vCPUs (Intel Xeon).", "Our DFT code, r²SCAN single point with band energies (24 atoms, 60 k-points, bands at 4 k-points): 11 s on 16 vCPUs (AMD EPYC).", "Our DFT code, r²SCAN DFPT Γ-point phonons, permittivity and Born charges with their ground state (24 atoms, 24 k-points, further k-points of its own for the field's response): 95 s on 16 vCPUs (AMD EPYC).", "pydefect, finite-size charge corrections, 19 runs: 2 to 4 s each on 4 vCPUs (AMD EPYC), summing to 57 s.", "Its runs, timed or not, include those on the perfect crystal, and the semilocal search for the defect's structures."]}}